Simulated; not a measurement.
{"formula": "TmTe", "space_group": "Fm-3m", "property": "a calculation that gave no result", "of": "the optical frequencies, with the atoms that move in each", "method": {"name": "lattice dynamics at Γ, starting from the crystal as relaxed in HSE06", "program": "our DFT code", "in_general": "The harmonic frequencies at the zone centre of the primitive cell are calculated in the ground state's own method and magnetic order, for a metal or an insulator. They leave out the longitudinal shift, anharmonicity and the rest of the zone, so they can't show that a crystal is stable. Against 15 or more crystals' measurements, r²SCAN's and HSE06's highest frequency was typically 2 or 3% off, more if soft. Our DFT code gives the force constants, or VASP the forces on displaced atoms, from which our own scripts take them. The scripts impose the crystal's symmetry and the acoustic sum rule, and find the modes.", "caveats": ["Our PAW files hold the 4f electrons of Tm in the core, as those of a trivalent ion, so its 4f moments and levels are left out unless a method treats that shell by name. The crystal may really hold Tm²⁺, and values for the trivalent ion would then be far off through no fault of the functionals."]}, "notes": ["Its times may leave out other runs that it had begun."], "structure": {"cell": {"a": 6.041}, "sites": [["Tm", "4a", 0, 0, 0], ["Te", "4b", 0.5, 0.5, 0.5]], "relaxed_in": "HSE06", "starting_structure": "a measured one from the Crystallography Open Database"}, "notes_on_the_results": {"notes": ["It was stopped before it finished."]}, "run_times": {"this_calculation": ["Our DFT code, HSE06 finite-difference Γ-point phonons with their ground state, unfinished (2 atoms, 15×15×15 k-mesh): 5.0 h on 16 vCPUs (AMD EPYC)."]}}